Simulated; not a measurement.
{"formula": "Sr4GeBi", "space_group": "C2/c", "property": "magnetic ground state among collinear orders", "method": {"name": "r²SCAN", "program": "dft", "known_error": "On metals with no moment on V to Ni or in an f shell in our tests, it told rightly whether a magnet has a net moment or is an antiferromagnet in 4 of 7, gave moments to 7 of 18 that have no magnetic order, and made weak magnets' moments several times too large. Its competing phases and elements may have used any of our builds. Put on one zero, their energies agreed within 0.13 meV per atom in nine of ten, but about one magnetic run in fifty ended in another state."}, "notes": ["The moments are spins alone, and a site's is that within a sphere whose radius is about 0.4 of its atom's shortest bond.", "The values with spin–orbit coupling rest on a further run, with no atom moved and the spins started along c. All the others leave it out."], "caution": "Some of these results are doubtful; see the notes after them.", "values": {"magnetic_order": "ferromagnetic", "kind_of_order_is_decided_in_this_method": false, "net_moment_μB_per_formula_unit": 0.31, "magnetisation_T": 0.015, "site_moments_μB": {"Bi": 0.03}, "spin_polarisation_at_fermi_level_percent": -64, "with_spin_orbit": {"net_spin_moment_μB_per_formula_unit": 0.38}, "without_it_on_the_same_k_points": {"net_spin_moment_μB_per_formula_unit": 0.4}, "list_of_orders": [{"order": "parallel spins", "energy_meV_per_magnetic_atom": 0}, {"order": "no moments", "energy_meV_per_magnetic_atom": 16.0}]}, "structure": {"cell": {"a": 10.284, "b": 14.734, "c": 7.339, "beta": 122.61}, "sites": [["Sr", "8f", 0.1163, 0.1745, 0.0952], ["Sr", "8f", 0.2092, 0.4385, 0.2835], ["Ge", "4e", 0, 0.9984, 0.25], ["Bi", "4e", 0, 0.636, 0.25]], "relaxed_in": "r²SCAN", "starting_structure": "a calculated one from the Alexandria database"}, "ground_state": {"method": "r²SCAN", "program": "dft", "energy_above_hull_meV_per_atom": 86}, "notes_on_the_results": {"notes": ["By their coarse meshes of k-points, the list's energies can be several meV off.", "The polarisation is averaged over about 0.1 eV, and is negative since it favours the minority spin.", "The magnetic order is undecided, since no order with opposed spins was tried. The values are for parallel spins. DFT often gives a metal weak moments that the real one lacks, so this one's may not be real.", "This is the lowest state found from two collinear starts. The list's distances and energies, per magnetic atom, are from rougher runs with fewer k-points, on the structure relaxed from parallel spins. With the two compared states relaxed and with the full k-points, the best other state lies 14.7 meV per magnetic atom higher. Most of the moment lies outside the spheres of the atoms that count as magnetic, so these energies aren't couplings between those atoms' spins. The atoms that count as magnetic here are half of the Sr and all of the Bi."]}}